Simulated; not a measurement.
{"formula": "RbNaMnCl4", "space_group": "P2_1/m", "property": "magnetic ordering temperature, exchange couplings and magnons", "method": {"name": "r²SCAN+U+rVV10 (U = 1.7 eV on Mn) fit to collinear orders' energies, with a classical Monte Carlo", "program": "The DFT code and UppASD 6.0.2", "known_error": "On oxides and fluorides with a U it was mostly too low, and came within a quarter of the measured ordering temperature for 7 of 9 in our first test but only 1 of 11 in a second, where it gave 0.1 to 2 times the measured one, and it was far too high for a ferromagnetic iodide."}, "notes": ["These values belong to the calculated collinear order, which may well not be the real one, and another order would have others.", "The couplings are from the energies of collinear orders, with the relaxed crystal held. 17 runs were made, in cells of up to 28 atoms. The k-meshes have 12 to 24 points.", "The model leaves out anisotropy, which can hold a collinear order against a small gain.", "The Curie–Weiss temperature is much rougher than an ordering temperature, and can have the wrong sign where couplings compete.", "A coupling's neighbours are the number of such pairs that an atom of its first site has, on average.", "With the same couplings, quantum spins S would have mean-field and Curie–Weiss temperatures (S + 1)/S times as large as these classical ones.", "With a U the couplings and magnons may still be too strong. Classical spins order too low, which can hide that in the temperature.", "The remaining notes are on the crystal's structure and ground state.", "In our tests on five chlorides and bromides, the gap in r²SCAN with a U was up to 1.5 eV too narrow.", "r²SCAN+U+rVV10 can choose the wrong magnetic order, or give one to a crystal that really has none."], "caution": "Some of these results are doubtful; see the notes after them.", "structure": {"cell": {"a": 6.776, "b": 6.932, "c": 8.673, "beta": 107.19}, "sites": [["Rb", "2e", 0.239, 0.25, 0.0523], ["Na", "2e", 0.2127, 0.25, 0.5527], ["Mn", "2e", 0.7618, 0.25, 0.6671], ["Cl", "2e", 0.5264, 0.25, 0.4099], ["Cl", "2e", 0.5819, 0.25, 0.8608], ["Cl", "4f", -0.0072, 0.496, 0.2843]], "relaxed_in": "r²SCAN+U+rVV10 (U = 1.7 eV on Mn)", "starting_structure": "a calculated one from the Alexandria database"}, "values": {"neel_temperature_K": null, "mean_field_temperature_K": null, "curie_weiss_temperature_K": -6.0, "model_keeps_the_order": false, "magnon_bandwidth_meV": null, "mean_spins_with_what_they_induce_μB": {"Mn": 5.0}, "chief_couplings": [{"pair": "Mn–Mn", "distance_Å": 5.19, "neighbours": 2, "spins": "opposed", "J_meV": -0.51}, {"pair": "Mn–Mn", "distance_Å": 6.03, "neighbours": 2, "spins": "opposed", "J_meV": -0.01}, {"pair": "Mn–Mn", "distance_Å": 6.69, "neighbours": 2, "spins": "opposed", "J_meV": -0.01}, {"pair": "Mn–Mn", "distance_Å": 6.78, "neighbours": 2, "spins": "parallel", "J_meV": -0.04}, {"pair": "Mn–Mn", "distance_Å": 6.93, "neighbours": 2, "spins": "parallel", "J_meV": -0.19}, {"pair": "Mn–Mn", "distance_Å": 8.37, "neighbours": 2, "spins": "opposed", "J_meV": -0.02}]}, "ground_state": {"method": "r²SCAN+U+rVV10", "program": "dft", "energy_above_hull_meV_per_atom": 78, "magnetic_order": "antiferromagnetic"}, "notes_on_the_results": {"notes": ["They are fitted to E = −Σ J e·e over pairs of unit vectors, so a positive J favours parallel spins. There are 7 couplings, out to 8.7 Å, which take in those of longer bonds. Of the couplings, 1 is too small to tell from none, and taken as none. The fit misses the energies by 0.00 meV per spin, where those energies span 1.1 meV per spin.", "All of one atom's couplings add up to: Mn +0.66 meV. In such a sum each counts as positive where it favours this order. In the model, parallel spins lie 1.1 meV per spin above this order, with the structure held.", "Cooled in UppASD, the model ends in a spiral or canted state, 0.06 meV per spin below this order. That gain is 14.2% of the cooled state's energy. In that state the Mn–Mn pairs at 5.19 Å that are opposed in this order have a mean cosine of −0.66, and the Mn–Mn pairs at 6.93 Å that are parallel in this order have a mean cosine of −0.14.", "In a classical Monte Carlo (UppASD) the cooled state orders at 0.49 K, against 3.0 K in mean field. Since that state isn't the collinear order that was calculated, neither of its temperatures is given as a value."]}, "run_times": {"this_property": ["r²SCAN+U+rVV10 single point, 2 runs (14 atoms, 24 k-points, spin-polarised): 34 to 49 s each on 4 vCPUs (Intel Xeon).", "r²SCAN+U+rVV10 single point, 15 runs (28 atoms, 12 k-points, spin-polarised): 6 to 22 s each on 16 vCPUs, summing to 3.5 min.", "UppASD, classical Heisenberg Monte Carlo temperature scan with the model's ground state (2 spins and 12 couplings per cell, supercells of some thousands of spins): 37 s on 16 vCPUs (AMD EPYC).", "Together these used 72 vCPU-minutes."]}}